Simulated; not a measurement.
{"formula": "MgPt4Ga2Al", "space_group": "R-3m", "property": "orbital make-up of the electronic states", "method": {"name": "r²SCAN, with Löwdin's projections of the states", "program": "our DFT code", "known_error": "In our tests on 61 crystals, our DFT code and VASP agreed within 0.05 eV on a centre and 1 point on a share nine times in ten, but another choice of orbitals often changes a share by 10 to 60% of itself, and typically moves a centre by 0.1 eV, or by 0.3 for an early metal's d and 0.7 for a metal's p."}, "notes": ["Our DFT code projects the states on free atoms' orbitals, made orthogonal by Löwdin's method, and our own script averages over energy, so counts and shares are approximate.", "A shell's centre is the mean energy of the middle 80% of its filled states, over all its element's atoms, and its marks are the means around their 10% and 90% points. Its count includes its share of the bonds, so a formally empty shell has one too.", "Energies are from the Fermi level, and states are counted down to −12 eV, or −17 for Ga 4s, Ga 4p and Al 3p. A shell may have gaps between its marks, so its centre is a mean and needn't be a level. Weight in a distant band can pull a mark far out, and the centre too.", "Densities of states are of both spins, and are converged to about 5%, except beside narrow peaks and in dips. Those at the Fermi level are averaged over about 0.1 eV, so beside a steep edge they take in its tail.", "The rest of the states lies in shells that aren't named, such as most elements' outer s, or in no orbital, as between the atoms. Most metals' empty p shells aren't projected on, so their neighbours' counts and shares take in part of that weight.", "These states are calculated without spin–orbit coupling, which would split Pt 5d."], "structure": {"cell": {"a": 4.336, "c": 22.243}, "sites": [["Mg", "3a", 0, 0, 0], ["Pt", "6c", 0, 0, 0.1312], ["Pt", "6c", 0, 0, 0.3903], ["Ga", "6c", 0, 0, 0.2583], ["Al", "3b", 0, 0, 0.5]], "relaxed_in": "r²SCAN", "starting_structure": "a calculated one from the Alexandria database"}, "values": {"filled_shells": {"Pt 5d": {"electrons_per_atom": 9.1, "centre_eV": -3.95, "lower_mark_eV": -6.1, "upper_mark_eV": -2.0}, "Ga 4s": {"electrons_per_atom": 1.2, "centre_eV": -7.86, "lower_mark_eV": -10.1, "upper_mark_eV": -2.8}, "Ga 4p": {"electrons_per_atom": 2.5, "centre_eV": -4.44, "lower_mark_eV": -7.9, "upper_mark_eV": -0.8}, "Al 3p": {"electrons_per_atom": 2.1, "centre_eV": -5.29, "lower_mark_eV": -9.3, "upper_mark_eV": -1.4}}, "states_at_the_fermi_level_per_eV_per_atom": 0.22, "mean_states_per_eV_per_atom_in_ranges_from_the_fermi_level": {"−1.5 to 0 eV": 0.34, "−0.3 to 0 eV": 0.24, "0 to 0.3 eV": 0.23, "0 to 1.5 eV": 0.28}, "shares_at_the_fermi_level_percent": {"Pt 5d": 42, "Ga 4p": 24, "Al 3p": 7, "Ga 4s": 5, "the rest": 21}, "states_at_the_fermi_level_per_eV_per_atom_of_its_element": {"Pt 5d": 0.18, "Ga 4s": 0.048, "Ga 4p": 0.21, "Al 3p": 0.12}}, "ground_state": {"method": "r²SCAN", "program": "our DFT code", "energy_above_hull_meV_per_atom": 83, "magnetic_order": "none"}, "notes_on_the_results": {"notes": ["Within 1.5 eV of the Fermi level the density of states, per eV and atom and averaged over about 0.1 eV, is highest (0.52) at −0.70 eV. It stays above half of that from −1.28 to −0.23 eV. Within 1.5 eV of the Fermi level it is lowest (0.21) at +0.10 eV."]}, "run_times": {"this_property": ["Our DFT code, r²SCAN single point with density of states (8 atoms, 10×10×10 k-mesh, 18×18×18 k-mesh for the density of states): 68 s on 16 vCPUs (Intel Xeon)."]}}